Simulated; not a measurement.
{"formula": "Na2Pa2HfSe6", "space_group": "C2/m", "property": "electric field gradients and quadrupole couplings", "method": {"name": "r²SCAN+rVV10", "program": "dft", "known_error": "In our tests on 74 crystals, none a known magnet or with a U, 83 quadrupole couplings lay typically 10% from the measured ones, but small ones can be far off, and in four salts with nearly degenerate d orbitals Fe's Mössbauer splittings were mostly 1.6 to 3 times too large."}, "notes": ["The gradients are for atoms at rest. Vzz is the tensor's principal value of largest size. A coupling is the size of eQVzz/h, for the isotope's tabulated quadrupole moment Q (Stone, IAEA, INDC(NDS)-0833, 2021). A site's number counts its element's sites in the structure's order.", "Spin–orbit coupling is left out, which can move the gradients at and beside Pa and Hf. In our tests it moved some heavy elements' by next to nothing, and Bi's in Bi₂Se₃ by over half.", "The gradients are those of the magnetic state, whose order, uneven filling of the orbitals or slight distortion can give a site a gradient or an asymmetry that the structure's symmetry forbids. Where it makes a site's atoms differ, the largest is given. An NQR line leaves out the hyperfine field of that order, which would split it.", "The remaining notes are on the crystal's structure and ground state.", "Few compounds of Pa have been made, so a missing competing phase is likelier than usual.", "A partly filled 5f shell has several states in r²SCAN, and a calculation can end in one that is up to 0.1 eV per atom above the lowest, with another gap and another ranking of the magnetic orders.", "r²SCAN puts the filled 5f levels of protactinium too high and the empty ones too low, which can close a gap.", "r²SCAN+rVV10 can give a metal moments that are too large, or that the real one lacks, and can choose the wrong order."], "caution": "Some of these results are doubtful; see the notes after them.", "values": {"sites": {"Na": {"Vzz_1e21_V_per_m2": -0.18, "asymmetry": 0.01, "Vzz_axis": "along c", "isotope": "23Na", "quadrupole_coupling_size_MHz": 0.46, "highest_NQR_line_MHz": 0.23}, "Pa": {"Vzz_1e21_V_per_m2": null}, "Hf": {"Vzz_1e21_V_per_m2": 5.23, "asymmetry": 0.75, "isotope": "177Hf", "quadrupole_coupling_size_MHz": 427, "highest_NQR_line_MHz": 86.0}, "Se1": {"Vzz_1e21_V_per_m2": 6.62, "asymmetry": 0.08}, "Se2": {"Vzz_1e21_V_per_m2": 5.96, "asymmetry": 0.11}}}, "structure": {"cell": {"a": 6.962, "b": 11.768, "c": 7.408, "beta": 107.71}, "sites": [["Na", "4g", 0, 0.1736, 0], ["Pa", "4h", 0, 0.3402, 0.5], ["Hf", "2c", 0, 0, 0.5], ["Se", "4i", 0.2301, 0, 0.2598], ["Se", "8j", 0.2348, 0.1595, 0.7304]], "relaxed_in": "r²SCAN+rVV10", "starting_structure": "a calculated one from the Alexandria database"}, "ground_state": {"method": "r²SCAN+rVV10", "program": "dft", "energy_above_hull_meV_per_atom": 72, "magnetic_order": "antiferromagnetic", "kind_of_order_is_decided_in_this_method": false}, "notes_on_the_results": {"notes": ["In 10²¹ V/m², Vzz comes out as +6.28 (asymmetry 0.31) at Pa. That isn't given as a value, since the f shell may be partly filled, and this calculation can't be relied on for which of its orbitals are filled.", "At Hf, Se1 and Se2, a coarser mesh of k-points may change the gradient by up to a quarter, or by 0.04 × 10²¹ V/m² where it is small.", "The remaining notes are on the crystal's structure and ground state.", "The ground state's moments on protactinium are the spins alone, without the orbital moments that spin–orbit coupling brings. The real moments on protactinium, and their order, may be quite different, or they may vanish.", "The magnetic order is undecided, since the lowest states are too close to rank with confidence."]}, "run_times": {"this_property": ["r²SCAN+rVV10 single point with electric field gradients, 2 runs (22 atoms, spin-polarised): 6.0 min (168 k-points) and 10 min (384 k-points) on 16 vCPUs (Intel Xeon)."]}}